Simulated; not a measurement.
{"formula": "Ti3CTe", "space_group": "Cmcm", "property": "optical response and colour of a metal", "method": {"name": "r²SCAN", "program": "dft", "known_error": "In our tests on 21 metals, its reflectance near 633 nm missed the measured one by 4 percentage points in the median, but by 19 to 28 in copper, TiN and AuAl₂, and in an earlier test by 38 in VN."}, "notes": ["The spectrum is that of independent particles, without local fields or spin–orbit coupling. The free electrons' damping isn't calculated, but taken as 0.1 eV. The transitions between bands are smeared by 0.1 eV, and their lifetimes, which would smooth peaks and dips, are left out.", "A reflectance is a flat surface's at normal incidence, and the colour is that of its mirror reflection in daylight. They and ε are means over polarisations. The film is free-standing and has that mean ε, and the sunlight is AM1.5G. The sphere is far smaller than the wavelength, and a value for a range is a mean over photon energy.", "The lowest plasmon is taken as the first energy at which ε₁ rises through zero with an ε₂ under 2, or under 5 if that zero is sharp. The strongest peak of energy loss can lie far higher. Over 8 eV ε₁ often grazes zero, so the plasmon can be many eV wide, and another zero could have counted. Its energy hasn't been tested against measurement."], "structure": {"cell": {"a": 3.358, "b": 11.088, "c": 8.246}, "sites": [["Ti", "4c", 0, 0.0421, 0.25], ["Ti", "8f", 0, 0.3821, 0.0473], ["C", "4a", 0, 0, 0], ["Te", "4c", 0, 0.7442, 0.25]], "relaxed_in": "r²SCAN", "starting_structure": "a calculated one from the Alexandria database"}, "values": {"unscreened_plasma_energy_of_free_electrons_eV": 2.18, "least_unscreened_plasma_energy_over_polarisations_eV": 1.59, "polarisation_of_plasmon_and_onset": "along c", "lowest_plasmon_eV": 18.62, "interband_onset_eV": null, "reflectance_percent": {"450 nm": 43, "550 nm": 46, "633 nm": 51, "650 nm": 52}, "permittivity_at_633_nm": {"ε1": -0.19, "ε2": 17}, "interband_ε2": {"0.5 eV": 76, "0.75 eV": 55, "1 eV": 36, "1.25 eV": 26, "1.5 eV": 22, "2 eV": 16, "3 eV": 12, "5 eV": 12}, "plasmonic_quality_−ε1/ε2_at_633_nm": 0.01, "colour_CIELAB": {"L*": 74, "a*": 2, "b*": 4, "C*": 5}, "sunlight_absorbed_by_an_opaque_piece_percent": 46, "daylight_through_a_10_nm_film_percent": 31, "width_of_hyperbolic_range_eV": 0.0, "absorption_of_a_small_sphere_in_water_um2_per_um3": {"400 to 700 nm": 17, "700 to 1350 nm": 5.8}, "mean_interband_ε2_from_800_to_2500_nm": 40}, "ground_state": {"method": "r²SCAN", "program": "dft", "energy_above_hull_meV_per_atom": 37, "magnetic_order": "none"}, "notes_on_the_results": {"notes": ["The free electrons' plasma energy is 2.18 eV (2.4 along a, 1.6 along b and 2.5 along c). The plasmon is given for light polarised along c, where the crystal conducts best. That polarisation's ε₁ first rises through zero at 0.55 eV, but with an ε₂ of 53 that is too damped to count as a plasmon. The lowest zero that is sharp, or has little loss, is the plasmon at 18.62 eV.", "For light polarised along c, the ε₂ of the transitions between bands is already over 1 at 0.3 eV, the lowest energy that is looked at, so no onset is given. A clear window, in which it stays under 1 just above the plasmon, is looked for only where the plasmon lies under 5 eV.", "At 633 nm, by axis, ε is −0.13 + 17i along a, 1.3 + 16i along b and −1.7 + 19i along c. Depending on the polarisation, it reflects 51% along a, 48% along b and 54% along c, a contrast of 6 points.", "The absorption of a small sphere of it in water has no strong, clear peak between 0.5 and 5 eV, but rises to 41 μm² per μm³ by 5 eV. The sphere's plasmon needs ε₁ near −3.5 and a small ε₂.", "From 0.58 eV to 2.22 eV, ε₁ is negative for one polarisation and positive for another, and that is the widest of several such stretches. But to count as hyperbolic it has to be larger in size than ε₂ in both, and no such range is 0.05 eV wide. Within that stretch it comes nearest at 0.76 eV, where ε is −14 + 60i along a, −7.5 + 60i along b and 9.3 + 45i along c."]}, "run_times": {"this_property": ["r²SCAN single point with independent-particle optics (10 atoms, 432 k-points, 216-point k-mesh for the optics, 135 bands, k·p interpolation between the k-points): 1.7 min on 4 vCPUs (AMD EPYC)."]}}